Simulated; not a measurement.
{"series": "Capture at the (0/-1) level of Mg on a cation's site, in several hosts", "what_changes": "the host", "about": "These values are gathered from the members' own records, and the series may have further members that aren't given here. A pair of members is compared in the methods that have both. The methods disagree on it if two put it in opposite orders, each by more than any stated margin, and it's otherwise too close to tell if one is within that margin. Signs are counted likewise. A percentage is null where the mean size is within the margin. Agreement between methods doesn't show that they're right.", "quantities": [{"quantity": "the level above the valence band, in eV", "methods_and_checks": ["DFT, in supercells of 120 to 224 sites, with the screened hybrid HSE06, r²SCAN with 1/ε∞ of exact exchange (DD-r²SCAN), the middle-range hybrid HISS and plain r²SCAN. Each has its own band edges and its own curves, along the line between the two charges' minima. A small v is a vacancy. HSE06's levels passed their lab check, missing 55 measured ones, mostly in Si, Ge and GaN, by 0.13 eV on average (10% of the gap), while HISS's and r²SCAN's failed it. HSE06's differences within a host missed by 0.14 eV, nearly their own mean size, its only three in oxides were about 0.4 eV too shallow, and no gate oxide or silicon nitride was checked."], "members": [{"member": "Mg_In in bixbyite In₂O₃", "note": "It lies on site 2 of In's 2 kinds (6 O at a mean 2.19 Å in the crystal). Its own record has further notes. The search for starts, in HSE06 or r²SCAN, met a state well under its own lowest Mg_In(0), at this charge or another, in which the host had rearranged further or another defect had formed. That state wasn't taken as a start.", "HSE06": 0.8, "DD-r²SCAN": 1.31, "HISS": 1.26, "r²SCAN": 0.28}, {"member": "Mg_Sn in rutile SnO₂", "note": "Its own record has further notes.", "HSE06": 0.94, "DD-r²SCAN": 1.62, "HISS": 1.63, "r²SCAN": 0.04}, {"member": "Mg_Ti in tetragonal SrTiO₃", "note": "-1 is never the stable charge. Its own record has further notes.", "DD-r²SCAN": 0.95, "HISS": 1.44}, {"member": "Mg_Ga in β-Ga₂O₃", "note": "It lies on site 2 of Ga's 2 kinds (6 O at a mean 2.00 Å in the crystal). Its own record has further notes.", "HSE06": 0.79, "DD-r²SCAN": 1.6, "HISS": 1.43, "r²SCAN": 0.23}, {"member": "Mg_Zr in monoclinic ZrO₂", "note": "-1 is never the stable charge. Its own record has further notes.", "HSE06": 1.74, "DD-r²SCAN": 1.85, "HISS": 2.2, "r²SCAN": 0.76}, {"member": "Mg_Al in rhombohedral LaAlO₃", "HSE06": 0.3, "DD-r²SCAN": 0.7, "HISS": 0.63}, {"member": "Mg_B in bulk hexagonal BN", "note": "Its own record has further notes. In Mg_B(0), Mg has left its site. In Mg_B(-1), Mg has left its site.", "HSE06": 1.84, "DD-r²SCAN": 2.46, "HISS": 2.21, "r²SCAN": 1.53}, {"member": "Mg_Al in wurtzite AlN", "DD-r²SCAN": 1.17, "HISS": 1.07}, {"member": "Mg_Hf in Hf₀.₅Zr₀.₅O₂ in hafnia's polar orthorhombic form, with Hf and Zr in alternate (001) planes", "note": "-1 is never the stable charge. Its own record has further notes. Its 0 is a form that was reached from a neighbouring charge, 0.73 eV (13% of the gap) under the search's, and other members may have such a form uncounted.", "HSE06": 1.75, "DD-r²SCAN": 1.85, "HISS": 2.24}, {"member": "Mg_Hf in monoclinic HfO₂", "note": "-1 is never the stable charge. Its own record has further notes.", "HSE06": 1.63, "DD-r²SCAN": 1.79, "HISS": 2.1}, {"member": "Mg_Si in β-Si₃N₄", "HSE06": 0.53, "DD-r²SCAN": 1.1, "HISS": 0.98, "r²SCAN": 0.27}, {"member": "Mg_B in cubic BN", "HSE06": 0.62, "DD-r²SCAN": 0.94, "HISS": 0.84, "r²SCAN": 0.38}, {"member": "Mg_Hf in polar orthorhombic HfO₂", "note": "-1 is never the stable charge. Its own record has further notes. Its 0 is a form that was reached from a neighbouring charge, 0.53 eV (9% of the gap) under the search's, and other members may have such a form uncounted.", "HSE06": 1.7, "DD-r²SCAN": 1.84, "HISS": 2.2}, {"member": "Mg_Al in θ-Al₂O₃", "note": "It lies on site 2 of Al's 2 kinds (6 O at a mean 1.93 Å in the crystal).", "DD-r²SCAN": 1.76, "HISS": 1.16, "r²SCAN": 0.24}, {"member": "Mg_Si in α-quartz SiO₂", "note": "Its own record has further notes. In Mg_Si(0), Mg has left its site.", "HSE06": 2.15, "DD-r²SCAN": 3.42, "HISS": 2.77, "r²SCAN": 0.81}, {"member": "Mg_Al in α-Al₂O₃", "HSE06": 0.69, "DD-r²SCAN": 1.73, "HISS": 1.18}]}, {"quantity": "the mean of the two charges' relaxation energies, in eV", "methods_and_checks": ["DFT, in supercells of 120 to 224 sites, with the screened hybrid HSE06, r²SCAN with 1/ε∞ of exact exchange (DD-r²SCAN), the middle-range hybrid HISS and plain r²SCAN. Each has its own band edges and its own curves, along the line between the two charges' minima. A small v is a vacancy. These missed their lab check: 20 in HSE06, mostly in GaN, were too large by 0.17 eV on average (53% of their mean), as an offset and not a factor, though changes within a host were good to 28%."], "members": [{"member": "Mg_In in bixbyite In₂O₃", "note": "It lies on site 2 of In's 2 kinds (6 O at a mean 2.19 Å in the crystal). Its own record has further notes. HSE06's, DD-r²SCAN's and r²SCAN's rest on an extended curve.", "HSE06": 1.12, "DD-r²SCAN": 1.24, "HISS": 1.36}, {"member": "Mg_Sn in rutile SnO₂", "note": "Its own record has further notes.", "HSE06": 1.09, "DD-r²SCAN": 1.31, "HISS": 1.43, "r²SCAN": 0.32}, {"member": "Mg_Ti in tetragonal SrTiO₃", "note": "-1 is never the stable charge. Its own record has further notes. HSE06's, DD-r²SCAN's and HISS's rest on an extended curve. In HSE06, DD-r²SCAN and HISS the relaxation energy of Mg_Ti(0) is from a calculated point that the curves leave out, where the carrier has partly spread.", "HSE06": 3.14, "HISS": 3.84}, {"member": "Mg_Ga in β-Ga₂O₃", "note": "It lies on site 2 of Ga's 2 kinds (6 O at a mean 2.00 Å in the crystal). Its own record has further notes. HSE06's and r²SCAN's rest on an extended curve.", "HSE06": 1.21, "DD-r²SCAN": 1.34, "HISS": 1.45, "r²SCAN": 0.42}, {"member": "Mg_Zr in monoclinic ZrO₂", "note": "-1 is never the stable charge. Its own record has further notes. HSE06's, DD-r²SCAN's, HISS's and r²SCAN's rest on an extended curve.", "HSE06": 3.45, "DD-r²SCAN": 3.48, "HISS": 4.17}, {"member": "Mg_Al in rhombohedral LaAlO₃", "note": "HSE06's, DD-r²SCAN's and HISS's rest on an extended curve.", "DD-r²SCAN": 1.2, "HISS": 1.29}, {"member": "Mg_B in bulk hexagonal BN", "note": "Its own record has further notes. In Mg_B(0), Mg has left its site. In Mg_B(-1), Mg has left its site.", "HSE06": 0.62, "DD-r²SCAN": 0.75, "HISS": 0.78}, {"member": "Mg_Al in wurtzite AlN", "note": "HSE06's and r²SCAN's rest on an extended curve.", "HSE06": 0.7, "DD-r²SCAN": 0.83, "HISS": 0.93, "r²SCAN": 0.44}, {"member": "Mg_Hf in Hf₀.₅Zr₀.₅O₂ in hafnia's polar orthorhombic form, with Hf and Zr in alternate (001) planes", "note": "-1 is never the stable charge. Its own record has further notes. Its 0 is a form that was reached from a neighbouring charge, 0.73 eV (13% of the gap) under the search's, and other members may have such a form uncounted. HSE06's, DD-r²SCAN's, HISS's and r²SCAN's rest on an extended curve. In r²SCAN the relaxation energy of Mg_Hf(0) is from a calculated point that the curves leave out, where the carrier has partly spread.", "HSE06": 3.68, "DD-r²SCAN": 3.77, "HISS": 4.37}, {"member": "Mg_Hf in monoclinic HfO₂", "note": "-1 is never the stable charge. Its own record has further notes. HSE06's, DD-r²SCAN's, HISS's and r²SCAN's rest on an extended curve.", "HSE06": 3.39, "DD-r²SCAN": 3.63, "HISS": 4.11}, {"member": "Mg_Si in β-Si₃N₄", "note": "HSE06's, DD-r²SCAN's and HISS's rest on an extended curve.", "DD-r²SCAN": 0.84, "HISS": 0.95, "r²SCAN": 0.26}, {"member": "Mg_B in cubic BN", "note": "HSE06's, DD-r²SCAN's and HISS's rest on an extended curve.", "HSE06": 0.4, "DD-r²SCAN": 0.5, "r²SCAN": 0.23}, {"member": "Mg_Hf in polar orthorhombic HfO₂", "note": "-1 is never the stable charge. Its own record has further notes. Its 0 is a form that was reached from a neighbouring charge, 0.53 eV (9% of the gap) under the search's, and other members may have such a form uncounted. HSE06's, DD-r²SCAN's, HISS's and r²SCAN's rest on an extended curve.", "HSE06": 3.65, "DD-r²SCAN": 3.76, "HISS": 4.27}, {"member": "Mg_Al in θ-Al₂O₃", "note": "It lies on site 2 of Al's 2 kinds (6 O at a mean 1.93 Å in the crystal). HSE06's, DD-r²SCAN's, HISS's and r²SCAN's rest on an extended curve.", "HSE06": 1.16, "DD-r²SCAN": 1.54, "HISS": 1.53, "r²SCAN": 0.4}, {"member": "Mg_Si in α-quartz SiO₂", "note": "Its own record has further notes. In Mg_Si(0), Mg has left its site.", "HSE06": 3.91, "DD-r²SCAN": 4.97, "HISS": 4.76}, {"member": "Mg_Al in α-Al₂O₃", "note": "HSE06's, DD-r²SCAN's, HISS's and r²SCAN's rest on an extended curve.", "HSE06": 1.36, "DD-r²SCAN": 1.64, "HISS": 1.63, "r²SCAN": 0.44}]}, {"quantity": "the classical barrier to capturing an electron, in eV, where the level is in the gap and the curves give one under 2.5", "methods_and_checks": ["DFT, in supercells of 120 to 224 sites, with the screened hybrid HSE06, r²SCAN with 1/ε∞ of exact exchange (DD-r²SCAN), the middle-range hybrid HISS and plain r²SCAN. Each has its own band edges and its own curves, along the line between the two charges' minima. A small v is a vacancy. These missed their lab check: half of 16 in HSE06 were 0.12 to 2.3 eV where the measured activation energy is under 0.09, so a high one doesn't show that the real capture is slow."], "members": [{"member": "Mg_In in bixbyite In₂O₃", "note": "It lies on site 2 of In's 2 kinds (6 O at a mean 2.19 Å in the crystal). Its own record has further notes.", "HSE06": 0.02, "DD-r²SCAN": 0.09, "HISS": 0.08, "r²SCAN": 0.04}, {"member": "Mg_Sn in rutile SnO₂", "note": "Its own record has further notes. HSE06's, DD-r²SCAN's and r²SCAN's rest on an extended curve.", "HSE06": 0.07}, {"member": "Mg_Ti in tetragonal SrTiO₃", "note": "-1 is never the stable charge. Its own record has further notes. HSE06's, DD-r²SCAN's and HISS's rest on an extended curve."}, {"member": "Mg_Ga in β-Ga₂O₃", "note": "It lies on site 2 of Ga's 2 kinds (6 O at a mean 2.00 Å in the crystal). Its own record has further notes. r²SCAN's rests on an extended curve."}, {"member": "Mg_Zr in monoclinic ZrO₂", "note": "-1 is never the stable charge. Its own record has further notes. HSE06's, DD-r²SCAN's, HISS's and r²SCAN's rest on an extended curve.", "HSE06": 0.03, "DD-r²SCAN": 0.0, "HISS": 0.06, "r²SCAN": 0.02}, {"member": "Mg_Al in rhombohedral LaAlO₃"}, {"member": "Mg_B in bulk hexagonal BN", "note": "Its own record has further notes. In Mg_B(0), Mg has left its site. In Mg_B(-1), Mg has left its site. HSE06's is over 2.5."}, {"member": "Mg_Al in wurtzite AlN", "note": "HSE06's is over 2.5."}, {"member": "Mg_Hf in Hf₀.₅Zr₀.₅O₂ in hafnia's polar orthorhombic form, with Hf and Zr in alternate (001) planes", "note": "-1 is never the stable charge. Its own record has further notes. Its 0 is a form that was reached from a neighbouring charge, 0.73 eV (13% of the gap) under the search's, and other members may have such a form uncounted. HSE06's, DD-r²SCAN's, HISS's and r²SCAN's rest on an extended curve.", "HSE06": 0.02, "DD-r²SCAN": 0.0, "HISS": 0.04, "r²SCAN": 0.01}, {"member": "Mg_Hf in monoclinic HfO₂", "note": "-1 is never the stable charge. Its own record has further notes. HSE06's and HISS's rest on an extended curve.", "HSE06": 0.0, "HISS": 0.02, "r²SCAN": 0.0}, {"member": "Mg_Si in β-Si₃N₄", "note": "HSE06's is over 2.5."}, {"member": "Mg_B in cubic BN", "note": "HSE06's is over 2.5."}, {"member": "Mg_Hf in polar orthorhombic HfO₂", "note": "-1 is never the stable charge. Its own record has further notes. Its 0 is a form that was reached from a neighbouring charge, 0.53 eV (9% of the gap) under the search's, and other members may have such a form uncounted. HSE06's, DD-r²SCAN's, HISS's and r²SCAN's rest on an extended curve.", "HSE06": 0.0, "DD-r²SCAN": 0.01, "HISS": 0.0, "r²SCAN": 0.01}, {"member": "Mg_Al in θ-Al₂O₃", "note": "It lies on site 2 of Al's 2 kinds (6 O at a mean 1.93 Å in the crystal). HSE06's is over 2.5."}, {"member": "Mg_Si in α-quartz SiO₂", "note": "Its own record has further notes. In Mg_Si(0), Mg has left its site. DD-r²SCAN's rests on an extended curve.", "HSE06": 0.0, "DD-r²SCAN": 0.05, "HISS": 0.0, "r²SCAN": 0.01}, {"member": "Mg_Al in α-Al₂O₃", "note": "HSE06's is over 2.5."}]}, {"quantity": "the classical barrier to capturing a hole, in eV, where the level is in the gap and the curves give one under 2.5", "methods_and_checks": ["DFT, in supercells of 120 to 224 sites, with the screened hybrid HSE06, r²SCAN with 1/ε∞ of exact exchange (DD-r²SCAN), the middle-range hybrid HISS and plain r²SCAN. Each has its own band edges and its own curves, along the line between the two charges' minima. A small v is a vacancy. These missed their lab check: half of 16 in HSE06 were 0.12 to 2.3 eV where the measured activation energy is under 0.09, so a high one doesn't show that the real capture is slow."], "members": [{"member": "Mg_In in bixbyite In₂O₃", "note": "It lies on site 2 of In's 2 kinds (6 O at a mean 2.19 Å in the crystal). Its own record has further notes. HSE06's, DD-r²SCAN's, HISS's and r²SCAN's rest on an extended curve.", "HSE06": 0.0, "DD-r²SCAN": 0.03, "HISS": 0.0, "r²SCAN": 0.02}, {"member": "Mg_Sn in rutile SnO₂", "note": "Its own record has further notes. HSE06's, DD-r²SCAN's and HISS's rest on an extended curve.", "HSE06": 0.0, "DD-r²SCAN": 0.03, "HISS": 0.01, "r²SCAN": 0.06}, {"member": "Mg_Ti in tetragonal SrTiO₃", "note": "-1 is never the stable charge. Its own record has further notes. HSE06's rests on an extended curve."}, {"member": "Mg_Ga in β-Ga₂O₃", "note": "It lies on site 2 of Ga's 2 kinds (6 O at a mean 2.00 Å in the crystal). Its own record has further notes. HSE06's, DD-r²SCAN's, HISS's and r²SCAN's rest on an extended curve.", "HSE06": 0.02, "DD-r²SCAN": 0.02, "HISS": 0.0, "r²SCAN": 0.02}, {"member": "Mg_Zr in monoclinic ZrO₂", "note": "-1 is never the stable charge. Its own record has further notes."}, {"member": "Mg_Al in rhombohedral LaAlO₃", "note": "HSE06's, DD-r²SCAN's and HISS's rest on an extended curve.", "HSE06": 0.09, "DD-r²SCAN": 0.02, "HISS": 0.05}, {"member": "Mg_B in bulk hexagonal BN", "note": "Its own record has further notes. In Mg_B(0), Mg has left its site. In Mg_B(-1), Mg has left its site. HSE06's, DD-r²SCAN's, HISS's and r²SCAN's rest on an extended curve."}, {"member": "Mg_Al in wurtzite AlN", "note": "HSE06's, DD-r²SCAN's, HISS's and r²SCAN's rest on an extended curve.", "HSE06": 0.0, "HISS": 0.02, "r²SCAN": 0.01}, {"member": "Mg_Hf in Hf₀.₅Zr₀.₅O₂ in hafnia's polar orthorhombic form, with Hf and Zr in alternate (001) planes", "note": "-1 is never the stable charge. Its own record has further notes. Its 0 is a form that was reached from a neighbouring charge, 0.73 eV (13% of the gap) under the search's, and other members may have such a form uncounted."}, {"member": "Mg_Hf in monoclinic HfO₂", "note": "-1 is never the stable charge. Its own record has further notes. r²SCAN's rests on an extended curve."}, {"member": "Mg_Si in β-Si₃N₄", "note": "HSE06's, DD-r²SCAN's, HISS's and r²SCAN's rest on an extended curve.", "HSE06": 0.0, "DD-r²SCAN": 0.06, "HISS": 0.0, "r²SCAN": 0.0}, {"member": "Mg_B in cubic BN", "note": "HSE06's, DD-r²SCAN's, HISS's and r²SCAN's rest on an extended curve.", "HSE06": 0.07, "HISS": 0.05, "r²SCAN": 0.04}, {"member": "Mg_Hf in polar orthorhombic HfO₂", "note": "-1 is never the stable charge. Its own record has further notes. Its 0 is a form that was reached from a neighbouring charge, 0.53 eV (9% of the gap) under the search's, and other members may have such a form uncounted."}, {"member": "Mg_Al in θ-Al₂O₃", "note": "It lies on site 2 of Al's 2 kinds (6 O at a mean 1.93 Å in the crystal). HSE06's, DD-r²SCAN's, HISS's and r²SCAN's rest on an extended curve.", "HSE06": 0.04, "DD-r²SCAN": 0.02, "HISS": 0.01, "r²SCAN": 0.02}, {"member": "Mg_Si in α-quartz SiO₂", "note": "Its own record has further notes. In Mg_Si(0), Mg has left its site.", "HSE06": 0.0, "DD-r²SCAN": 0.01, "r²SCAN": 0.02}, {"member": "Mg_Al in α-Al₂O₃", "note": "HSE06's, DD-r²SCAN's, HISS's and r²SCAN's rest on an extended curve.", "HSE06": 0.06, "DD-r²SCAN": 0.01, "HISS": 0.02, "r²SCAN": 0.03}]}]}